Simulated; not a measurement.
{"formula": "KBaUBr6", "space_group": "P-31c", "property": "refractive index and optical absorption", "method": {"name": "r²SCAN+U by independent particles, moved to HSE06's gap, without excitons, local fields, phonons or spin–orbit coupling", "program": "dft", "known_error": "We have no test on magnets, and in our tests on 54 other crystals with direct gaps over 1.2 eV, it missed the refractive index measured below the gap by 3% on average."}, "notes": ["In a magnet one shift for all transitions is crude, and those within an ion's own shell, which colour many such crystals, are missing. With uranium, spin–orbit coupling could lower the edge by anything from almost nothing to about 1.2 eV, and no value from this spectrum is corrected for that. If p, d or f levels of uranium form a band edge, spin–orbit coupling mixes them, which can brighten a weak or forbidden transition, though not one that parity forbids. r²SCAN+U misplaces the f levels of uranium, so the transitions from or to them are unreliable.", "Spin–orbit coupling, which is left out, splits a partly filled f shell, and may change the gap and this spectrum markedly.", "The onsets share the error of HSE06's gap. We have no test on such magnets, and in our tests on four magnetic dioxides of actinides HSE06 missed the measured gap by 0.3 eV on average.", "The remaining notes are on the crystal's structure and ground state.", "The ground state's moments on uranium are the spins alone, without the orbital moments that spin–orbit coupling brings. The real moments on uranium, and their order, may be quite different, or they may vanish.", "In our tests on UO₂, CeO₂ and CeF₃, the gap in r²SCAN+U was about 1 to 3 eV too narrow (against the measured gaps in Chen and Kaltsoyannis, J. Phys. Chem. C 126, 11426, 2022; Lukens et al., Chemical Science, 2023; and Itoh et al., Journal of Luminescence, 2009).", "With spin–orbit coupling a gap in r²SCAN+U is usually too narrow, so it needn't be nearer the real one than the gap without.", "r²SCAN+U can choose the wrong magnetic order, or give one to a crystal that really has none."], "caution": "The crystal's structure or ground state is in some doubt; see the notes after the results.", "structure": {"cell": {"a": 8.055, "c": 13.403}, "sites": [["K", "2b", 0, 0, 0], ["Ba", "2c", "1/3", "2/3", 0.25], ["U", "2d", "2/3", "1/3", 0.25], ["Br", "12i", 0.0282, 0.3698, 0.6272]], "relaxed_in": "r²SCAN+U (U = 1 eV on uranium)", "starting_structure": "a calculated one from the Alexandria database"}, "values": {"refractive_index_at_long_wavelengths": 1.72, "electronic_permittivity": 2.95, "refractive_index_at_589_nm": 1.76, "refractive_index_at_589_nm_by_polarisation": {"across c": 1.77, "along c": 1.74}, "birefringence_at_long_wavelengths": 0.031, "birefringence_at_589_nm": 0.035, "abbe_number": 20, "onset_of_direct_absorption_at_1_per_μm_eV": 3.2, "onset_above_band_gap_eV": 0.0, "onset_of_direct_absorption_at_10_per_μm_eV": 3.5, "direct_absorption_at_589_nm_per_μm": 0, "efficiency_of_an_ideal_solar_cell_0.5_μm_thick_by_direct_absorption_percent": 2.3}, "ground_state": {"method": "r²SCAN+U", "program": "dft", "energy_above_hull_meV_per_atom": 56, "magnetic_order": "ferromagnetic", "kind_of_order_is_decided_in_this_method": false}, "notes_on_the_results": {"notes": ["Every transition is moved up by 0.66 eV, which makes the least direct gap 3.20 eV, as in HSE06. That is also its band gap.", "The transition across r²SCAN+U's least direct gap, at M, is weak: its Kane energy 2|p|²/m is 0.14 eV, as a mean over polarisations (0.16 across c and 0.10 along c). That is summed over the 6 transitions within about 0.03 eV of the lowest. The first transition at that point whose mean Kane energy is 1 eV or more lies 2.93 eV higher.", "Up to 10 eV, the mean ε₂, smoothed by 0.1 eV, has peaks of 1.2 at 3.6 eV, 3.6 at 6.8 eV, 3.6 at 7.8 eV and 4.4 at 8.5 eV.", "The remaining notes are on the crystal's structure and ground state.", "The magnetic order is undecided, since the lowest states are too close to rank with confidence. The spins lie 8.1 Å or more apart and hardly couple, so they would be paramagnetic at all but the lowest temperatures."]}, "run_times": {"this_property": ["HSE06 single point with band energies (18 atoms, 12 k-points, bands at 2 k-points, spin-polarised): 7.1 min on 16 vCPUs (Intel Xeon).", "HSE06 single point with band energies (18 atoms, 12 k-points, bands at 2 k-points, spin-polarised): 4.7 min on 32 vCPUs (Intel Xeon).", "PBEsol+U single point, 4 runs (18 atoms, 2×2×2 k-mesh, spin-polarised): 29 s to 5.7 min each on 4 vCPUs (Intel Xeon), summing to 9.0 min.", "PBEsol+U single point, 2 runs (18 atoms, 2×2×2 k-mesh, spin-polarised): 28 s to 2.5 min each on 16 vCPUs.", "PBEsol+U search for the lowest filling of the orbitals (18 atoms, 2×2×2 k-mesh, spin-polarised, light settings): 12 min on 4 vCPUs (Intel Xeon).", "r²SCAN+U single point with independent-particle optics, 2 runs (18 atoms, 75 k-points, spin-polarised): 68 s (1 k-point for the optics, 82 empty bands) and 21 min (159 empty bands, k·p interpolation between the k-points) on 16 vCPUs (Intel Xeon).", "Together these used 13 vCPU-hours."]}}